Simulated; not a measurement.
{"formula": "HfRuSi", "space_group": "P-62m", "property": "plasma frequency and Fermi velocity", "method": {"name": "r²SCAN", "program": "The DFT code and BoltzTraP2 26.3.1", "known_error": "In our tests on 28 metals, its plasma frequencies missed the measured ones by 13% in the median and were mostly too high, most of all in the magnets Fe and FeSn, at 1.7 and 2.6 times the measured."}, "notes": ["BoltzTraP2 interpolated the bands from 312 irreducible k-points. The sums over the Fermi surface are at 300 K, without spin–orbit coupling. The plasma frequency is Drude's, unscreened. All electrons are taken to have one mean free path λ, which isn't calculated. Correlations that make electrons heavier are left out.", "The remaining notes are on the crystal's structure and ground state.", "A real form can lie above another if it is made at high pressure or temperature. DFT can also misrank two forms, as r²SCAN puts rutile above anatase, and hcp Co above bcc."], "caution": "The crystal's structure or ground state is in some doubt; see the notes after the results.", "structure": {"cell": {"a": 6.626, "c": 3.671}, "sites": [["Hf", "3f", 0.415, 0, 0], ["Ru", "3g", 0.7545, 0, 0.5], ["Si", "1a", 0, 0, 0], ["Si", "2d", "1/3", "2/3", 0.5]], "relaxed_in": "r²SCAN", "starting_structure": "a calculated one from the Materials Project"}, "values": {"plasma_frequency_eV": 4.14, "rms_fermi_velocity_1e5_m_per_s": 5.18, "resistivity_times_mean_free_path_1e-16_ohm_m2": 15.6, "lowest_plasma_frequency_eV": 2.08, "highest_plasma_frequency_eV": 6.54, "resistivity_times_mean_free_path_along_best_axis_1e-16_ohm_m2": 6.7, "resistivity_times_mean_free_path_along_worst_axis_1e-16_ohm_m2": 45.8}, "ground_state": {"method": "r²SCAN", "program": "dft", "energy_above_hull_meV_per_atom": 12, "magnetic_order": "none"}, "notes_on_the_results": {"notes": ["The plasma frequency is 2.08 eV in the ab plane and 6.54 along c, with a root mean square of 4.14. On their own k-mesh, these sums have 0.38 states per eV and atom at the Fermi level.", "The resistivity times λ is 45.8 × 10⁻¹⁶ Ω m² in the ab plane and 6.70 along c, with a harmonic mean of 15.6.", "The remaining notes are on the crystal's structure and ground state.", "The crystal lies 12 meV per atom above another structure of this formula, one from the Materials Project in space group Ima2."]}, "run_times": {"this_property": ["r²SCAN single point with band energies, 2 runs (9 atoms, 396 k-points): 13 s (bands at 56 k-points) and 20 s (bands at 140 k-points) on 4 vCPUs (AMD EPYC).", "r²SCAN single point with band energies, 3 runs (9 atoms, 396 k-points): from 12 s (bands at 312 k-points) to 19 s (bands at 320 k-points) on 16 vCPUs (AMD EPYC), summing to 47 s.", "BoltzTraP2, band interpolation and Boltzmann transport, 3 runs (9 atoms, 5 bands): from 3 s (56 irreducible k-points) to 4 s (312 irreducible k-points) on 4 vCPUs (Intel Xeon), summing to 10 s.", "Together these used 15 vCPU-minutes."]}}